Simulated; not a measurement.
{"formula": "Y8RuAl3", "space_group": "P6_3mc", "property": "relaxed structure and formation energy", "method": {"name": "r²SCAN", "program": "dft", "known_error": "On alloys and other crystals with few anions or none in our tests, it missed measured formation enthalpies by 0.05 eV per atom and volumes by 1.5% on average. Its competing phases and elements may have used any of our builds. Put on one zero, their energies agreed within 0.13 meV per atom in nine of ten, but about one magnetic run in fifty ended in another state."}, "notes": ["A learned potential took the relaxation's first steps, and DFT finished it. No distortion of lower symmetry was looked for, except any that an order of spins or orbitals brings, so the crystal may be unstable against one.", "The hull is built from a list of measured and predicted phases of these elements, in the same method. Most of those were relaxed by a learned potential and then loosely by DFT, which in a few left the potential's cell as it was.", "In our tests the cohesive energies of 22 transition metals missed by 0.4 eV per atom on average, and a compound carries its elements' errors in proportion.", "The states at the Fermi level are averaged over about 0.1 eV.", "A label such as Y1 counts that element's sites, in the structure's order.", "The formation energy is relative to hcp Y (ferromagnetic in r²SCAN, unlike the real metal; the moments lower that metal by about 40 meV per Y atom), hcp Ru and fcc Al.", "Our list of phases has no other structure of this formula, so none was compared."], "values": {"formation_energy_eV_per_atom": -0.352, "energy_above_hull_meV_per_atom": 2, "cohesive_energy_eV_per_atom": 4.52, "band_gap_eV": 0.0, "states_at_fermi_level_per_eV_per_atom": 0.8, "unenhanced_sommerfeld_coefficient_mJ_per_K2_per_mol_of_atoms": 1.89, "density_g_per_cm3": 4.68, "volume_Å3_per_atom": 26.41, "magnetic_order": "none", "dimensions_of_bonding": 3, "is_polar": true, "nearest_neighbours_Å": {"Y–Ru": 2.78, "Y–Al": 3.01}, "neighbours": {"Y1": "6 Al (3 at 3.34 and 3 at 3.41 Å) and 8 Y (3 at 3.46, 2 at 3.47 and 3 at 3.65 Å)", "Y2": "1 Ru at 2.78 Å, 3 Al at 3.17 Å and 9 Y (3 at 3.51, 3 at 3.65 and 3 at 3.66 Å)", "Y3": "1 Ru at 2.87 Å, 4 Al (2 at 3.01, 1 at 3.23 and 1 at 3.74 Å) and 7 Y at 3.34 to 3.65 Å", "Y4": "1 Ru at 2.86 Å, 4 Al (2 at 3.24 and 2 at 3.78 Å) and 8 Y at 3.34 to 3.66 Å", "Ru": "7 Y (1 at 2.78, 3 at 2.86 and 3 at 2.87 Å)", "Al": "11 Y at 3.01 to 3.78 Å"}, "lowest_mixture_of_other_formulas": [{"formula": "Y10RuAl3", "space_group": "P6_3/mmc", "share_of_atoms": 0.875, "formation_energy_eV_per_atom": -0.309}, {"formula": "Y2RuAl3", "space_group": "P6_3/mmc", "share_of_atoms": 0.125, "formation_energy_eV_per_atom": -0.673, "structure_is_by_analogy": true}], "energy_above_that_mixture_meV_per_atom": 2}, "structure": {"cell": {"a": 10.263, "c": 6.949}, "sites": [["Y", "2a", 0, 0, 0], ["Y", "2b", "1/3", "2/3", 0.1101], ["Y", "6c", 0.1741, 0.8259, 0.7772], ["Y", "6c", 0.4672, 0.5328, 0.4817], ["Ru", "2b", "1/3", "2/3", 0.7099], ["Al", "6c", 0.1625, 0.8375, 0.2404]], "relaxed_in": "r²SCAN", "before_relaxation": {"source": "a guess, made by putting other elements into another crystal's structure, and relaxing or resizing it with learned potentials", "space_group": "P6_3mc", "cell": {"a": 10.294, "c": 6.845}, "sites": [["Y", "2a", 0, 0, 0], ["Y", "2b", "1/3", "2/3", 0.1083], ["Y", "6c", 0.1736, 0.8264, 0.772], ["Y", "6c", 0.4688, 0.5312, 0.4791], ["Ru", "2b", "1/3", "2/3", 0.7049], ["Al", "6c", 0.1642, 0.8358, 0.2416]]}}, "notes_on_the_results": {"notes": ["The relaxed crystal is itself among the listed phases, one built by analogy with a form of Y₈CoIn₃.", "No lower state came from starting with parallel or opposed spins."]}, "run_times": {"relaxation_and_ground_state": ["The learned potential PET-MAD, first guess at the structure, which DFT may not use (24 atoms): 15 s on 4 vCPUs (AMD EPYC).", "r²SCAN single point, 3 runs (24 atoms): from 39 s (80 k-points, light settings) to 1.8 min (36 k-points, spin-polarised) on 4 vCPUs (Intel Xeon), summing to 3.2 min.", "r²SCAN single point, 19 runs: from 15 s to 89 s (both of those: 24 atoms, 80 k-points, spin-polarised, light settings) on 16 vCPUs, summing to 15 min.", "r²SCAN relaxation (24 atoms, 96 k-points, 5 steps): 26 s on 16 vCPUs (Intel Xeon).", "r²SCAN single point with band energies (24 atoms, 96 k-points, bands at 68 k-points): 72 s on 16 vCPUs (Intel Xeon).", "Together these used 4.6 vCPU-hours."]}}